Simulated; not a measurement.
{"reaction": "IrCp(CO)2 + H2 → IrH(CO)2 + CpH", "what": "Exchange of Cp in dicarbonyl(cyclopentadienyl)iridium with H2, in the gas", "ligands": {"Cp": "cyclopentadienyl", "CO": "carbonyl"}, "about": "Each species is calculated as one uncharged molecule in vacuum, in its lowest form found, whatever its form in a real solid, liquid or vapour. Molecules are chosen to fill series, and some have never been made.", "series": ["Exchange of Cp in MCp(CO)2 with H2, in the gas", "Exchange of X in Ir(CO)2X with H2, in the gas"], "method": {"program": "The DFT code, in Gaussian basis sets, with all electrons and scalar relativity (X2C).", "structures": "Shapes, conformers and spins were searched with the learned potential OrbMol-v2. The lowest few of each spin were then relaxed in PBE0-D3(BJ), which also gave the harmonic vibrations. That used x2c-TZVPPall on C and H, and the energies' basis on other atoms.", "energies": "Single points on those structures, each with a search for lower electronic states, in x2c-TZVPPall (quadruple zeta from K on) with added diffuse functions, and with no counterpoise correction. Open shells are unrestricted, and so is a singlet where that lowers it. Each species has the spin that is lowest in ωB97M-V, which is the main method. ωB97M(2) is a double hybrid. Its second-order term can fail badly for a partly filled d shell, above all in the first row.", "CCSD(T)": "On restricted Hartree–Fock orbitals, in x2c-TZVPPall, plus MP2's change on going to x2c-QZVPPall with added diffuse functions. Hf to Hg instead have cc-pwCVTZ-PP and cc-pwCVQZ-PP, with core potentials. The valence is correlated, with any shells just under it, and the rest is frozen. It isn't extrapolated to a complete basis.", "thermal_terms": "An ideal gas at 1 bar, of rigid rotors with PBE0-D3(BJ)'s unscaled harmonic vibrations. The entropy of modes under about 100 cm⁻¹ is damped by Grimme's formula. Only one conformer counts, so entropies and free energies of floppy molecules are rough. All the methods share these terms, and the spin–orbit shift.", "charges_and_bond_orders": "Intrinsic charges and spin populations come from the DFT code's own form of intrinsic atomic orbitals, and bond orders are Wiberg–Mayer indices in similar orbitals.", "spin_orbit_coupling": "Its shift is that of self-consistent two-component PBE0, in a triple-zeta basis with spin–orbit core potentials on heavy atoms. A light degenerate radical has its first-order lowering instead, and a free F, Cl or Br atom has its hydride's shift plus that lowering (an atom's from the DFT code's built-in PBE atom)."}, "check_against_measurements": "This reaction counts as unchecked, as the check had too few cases like it. On 30 measured exchange enthalpies (nearly all the mean, per ligand, of replacing all of a centre's halides, methyls or hydrides with HF or water), ωB97M-V is off by a mean of 5 kJ/mol (11%), and passes the marks that were set beforehand.", "check_of_the_search": "Of 139 random reactions that were searched again, with 2.5 times the effort and other random starts, 0 of 263 species and 2 of 32 saddles came out over 4 kJ/mol lower. The largest fall in a barrier was 41 kJ/mol (13%). The reaction enthalpies moved by a mean of 0.1 kJ/mol (0.04%). That leaves out 1 whose repeat hadn't ended.", "products_less_reactants": {"enthalpy_at_298_K_kJ_per_mol": {"ωB97M-V": 210.3, "PBE0-D3(BJ)": 204.2, "r²SCAN-D4": 201.2, "ωB97M(2)": 235.5, "CCSD(T)": 208.0}, "agreement": "The 5 values agree on its sign. They span 34 kJ/mol, or 16% of ωB97M-V's.", "its_parts_kJ_per_mol": {"ωB97M-V electronic energy": 202.3, "spin–orbit shift": -1.2, "PBE0-D3(BJ) zero-point energy": 13.6, "heating to 298 K": -4.5}, "PBE0-D3(BJ)_entropy_at_298_K_J_per_mol_K": 67, "ωB97M-V_Gibbs_energy_at_1_bar_kJ_per_mol": {"298 K": 190, "500 K": 176, "700 K": 164}, "D3(BJ)_dispersion's_part_of_PBE0's_value_kJ_per_mol": 12.7}, "barrier": {"path": "One step, in the reactant's spin, in which one molecule of the co-reactant binds to the centre, and passes a hydrogen to the leaving ligand's donor atom. No other mechanism was searched, and one may be faster. Oxidative addition followed by reductive elimination, a common path on a centre with d electrons to spare, wasn't searched.", "no_result": "The learned potential OrbMol-v2 found a saddle point, but neither PBE0-D3(BJ) nor ωB97M-V gave one from it that joins these reactants and products. That doesn't show that there is none."}, "species": [{"species": "IrCp(CO)2", "name": "dicarbonyl(cyclopentadienyl)iridium", "formula": "C7H5IrO2", "spin": "singlet", "spins_tried": ["singlet", "triplet"], "starts_relaxed": {"by the learned potential": 30, "by DFT, until clearly higher": 2}, "in_PBE0-D3(BJ)": {"bonds_to_the_centre": [{"ligand": "Cp", "count": 1, "binds": "by 5 of its 5 possible donor atoms", "distances_Å": {"Ir–C": [2.244, 2.246, 2.28, 2.285, 2.286]}, "sum_of_those_bonds'_orders": 1.05, "ligand's_intrinsic_charge_e": -0.37}, {"ligand": "CO", "count": 2, "distances_Å": {"Ir–C": 1.841}, "bond_order": 1.13, "relaxed_force_constant_N_per_m": 442, "ligand's_intrinsic_charge_e": -0.13}], "angles_degrees": {"C–Ir–C": [88], "C–Ir–Cp": [136]}, "centre's_charge_e": {"intrinsic": 0.62, "Bader": 0.54}, "dipole_moment_D": 3.86, "highest_filled_level_eV": -6.08, "orbital_gap_eV": 5.3, "zero_point_energy_kJ_per_mol": 267.9, "entropy_at_298_K_J_per_mol_K": 407, "strongest_harmonic_infrared_bands_[cm⁻¹,km/mol]": [[579, 31], [627, 35], [828, 64], [2074, 978], [2138, 930]], "atoms_Å": "Ir 0.000 0.000 0.000; C -0.504 -1.949 1.071; C 0.795 -2.039 0.503; C 1.648 -1.087 1.152; C 0.866 -0.374 2.082; C -0.472 -0.882 2.008; H -1.358 -2.554 0.816; H 1.103 -2.739 -0.258; H 2.696 -0.936 0.950; H 1.206 0.424 2.722; H -1.304 -0.541 2.603; C 0.405 0.246 -1.779; O 0.660 0.389 -2.888; C -1.034 1.520 -0.104; O -1.682 2.464 -0.161"}}, {"species": "H2", "name": "hydrogen", "formula": "H2", "smiles": "[H][H]", "spin": "singlet"}, {"species": "IrH(CO)2", "name": "dicarbonylhydridoiridium", "formula": "C2HIrO2", "spin": "singlet", "spins_tried": ["singlet", "triplet"], "starts_relaxed": {"by the learned potential": 22, "by DFT, until clearly higher": 12}, "in_PBE0-D3(BJ)": {"bonds_to_the_centre": [{"ligand": "H", "count": 1, "distances_Å": {"Ir–H": 1.532}, "bond_order": 0.92, "relaxed_force_constant_N_per_m": 354, "ligand's_intrinsic_charge_e": 0.03}, {"ligand": "CO", "count": 2, "distances_Å": {"Ir–C": 1.883}, "bond_order": 0.99, "relaxed_force_constant_N_per_m": 315, "ligand's_intrinsic_charge_e": -0.09}], "angles_degrees": {"C–Ir–C": [151], "C–Ir–H": [86]}, "centre's_charge_e": {"intrinsic": 0.15, "Bader": 0.32}, "dipole_moment_D": 1.38, "highest_filled_level_eV": -6.93, "orbital_gap_eV": 3.9, "zero_point_energy_kJ_per_mol": 64.1, "entropy_at_298_K_J_per_mol_K": 331, "strongest_harmonic_infrared_bands_[cm⁻¹,km/mol]": [[225, 9], [449, 90], [621, 12], [2084, 2052], [2175, 106]], "atoms_Å": "Ir 0.000 0.000 0.000; H 0.226 -1.398 -0.582; C -1.836 -0.409 -0.095; O -2.920 -0.657 -0.347; C 1.637 0.451 -0.815; O 2.534 0.694 -1.476"}}, {"species": "CpH", "name": "cyclopentadiene", "formula": "C5H6", "smiles": "C1=CCC=C1", "spin": "singlet"}], "run_times": ["search over shapes, conformers and spins, with the learned potential OrbMol-v2, 4 runs (2 to 15 atoms): 10 to 74 s each on 4 vCPUs (AMD EPYC, Intel Xeon).", "PBE0-D3(BJ) relaxations and vibrations, in the DFT code (15 atoms): 437 s on 8 vCPUs (AMD EPYC).", "single points in four functionals, with PBE0's charges and bond orders, in the DFT code (15 atoms): 157 s on 8 vCPUs (AMD EPYC).", "PBE0-D3(BJ) relaxations and vibrations, in the DFT code, 3 runs (2 to 11 atoms): 3 to 1,469 s each on 4 vCPUs (AMD EPYC).", "single points in four functionals, with PBE0's charges and bond orders, in the DFT code, 3 runs (2 to 11 atoms): 10 to 126 s each on 4 vCPUs (AMD EPYC).", "PBE0 single points without and with spin–orbit coupling, in the DFT code (15 atoms): 9 s on 8 vCPUs (AMD EPYC).", "CCSD(T) in a triple-zeta basis, and MP2 in a quadruple-zeta one, in the DFT code (15 atoms): 239 s on 32 vCPUs (AMD EPYC).", "PBE0 single points without and with spin–orbit coupling, in the DFT code, 3 runs (2 to 11 atoms): 3 to 8 s each on 4 vCPUs (AMD EPYC).", "CCSD(T) in a triple-zeta basis, and MP2 in a quadruple-zeta one, in the DFT code (2 atoms): 3 s on 4 vCPUs (AMD EPYC).", "CCSD(T) in a triple-zeta basis, and MP2 in a quadruple-zeta one, in the DFT code, 2 runs (6 to 11 atoms): 24 to 34 s each on 8 vCPUs (AMD EPYC).", "search for the saddle point, with the learned potential OrbMol-v2 (17 atoms): 339 s on 4 vCPUs (AMD EPYC).", "PBE0-D3(BJ) saddle search and vibrations, in the DFT code (17 atoms): 168 s on 8 vCPUs (AMD EPYC).", "ωB97M-V saddle search, relaxations and vibrations, in the DFT code (17 atoms): 1,748 s on 16 vCPUs (AMD EPYC)."]}